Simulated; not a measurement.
{"formula": "Na3TaF8", "space_group": "C2/c", "property": "elastic stiffness", "method": {"name": "r²SCAN, from the stresses under strains of about 1% with the atoms relaxed, at 0 K", "program": "dft", "known_error": "In our tests of r²SCAN on semiconductors and insulators without moments, the bulk modulus was typically 6% from the measured one (167 crystals), and the shear modulus 4%, mostly too high (57)."}, "notes": ["The constants are the independent ones, in Voigt's notation, with x along a and y in the plane of a and b.", "The first three moduli are a polycrystal's, as Hill's means of Reuss's and Voigt's bounds, and they give the sound speeds and the Debye temperature. The hydrostatic bulk modulus is a single crystal's, in the limit of zero pressure. The minimum conductivity is Cahill's estimate of what vibrations alone would carry in the same solid fully disordered, at high temperature, and isn't the crystal's.", "An elastically stable crystal can still have unstable vibrations.", "The values leave out spin–orbit coupling.", "The remaining notes are on the crystal's structure and ground state.", "The gap of a halide in r²SCAN is typically 25 to 35% too narrow, by our tests."], "caution": "The crystal's structure or ground state is in some doubt; see the notes after the results.", "values": {"bulk_modulus_GPa": 49.7, "shear_modulus_GPa": 24.3, "young_modulus_GPa": 62.8, "poisson_ratio": 0.29, "elastically_stable": true, "elastic_constants_GPa": {"C11": 80.9, "C12": 35.7, "C13": 35.8, "C22": 75.1, "C23": 36.7, "C33": 85.4, "C44": 27.7, "C55": 22.0, "C66": 31.5, "C15": 12.3, "C25": 2.5, "C35": 6.1, "C46": 3.6}, "density_g_per_cm3": 4.57, "hydrostatic_bulk_modulus_GPa": 48.5, "bulk_modulus_bounds_GPa": [48.5, 50.9], "shear_modulus_bounds_GPa": [23.6, 25.1], "universal_anisotropy_index": 0.38, "bulk_over_shear_modulus": 2.04, "young_moduli_along_x_y_z_GPa": [54.5, 52.6, 62.1], "linear_compressibilities_along_x_y_z_per_TPa": [7.66, 6.98, 5.98], "longitudinal_sound_speed_km_per_s": 4.24, "transverse_sound_speed_km_per_s": 2.31, "mean_sound_speed_km_per_s": 2.58, "debye_temperature_K": 333, "minimum_lattice_thermal_conductivity_W_per_m_K": 0.93}, "structure": {"cell": {"a": 11.506, "b": 5.336, "c": 11.084, "beta": 120.81}, "sites": [["Na", "4c", 0.25, 0.25, 0], ["Na", "8f", 0.1352, 0.2421, 0.6008], ["Ta", "4e", 0, 0.3164, 0.25], ["F", "8f", 0.0575, 0.4614, 0.9174], ["F", "8f", 0.062, 0.1276, 0.1387], ["F", "8f", 0.1563, 0.1102, 0.3909], ["F", "8f", 0.1676, 0.487, 0.7858]], "relaxed_in": "r²SCAN", "starting_structure": "a measured one from the Crystallography Open Database"}, "ground_state": {"method": "r²SCAN", "program": "dft", "energy_above_hull_meV_per_atom": 0, "magnetic_order": "none"}, "notes_on_the_results": {"notes": ["The remaining notes are on the crystal's structure and ground state.", "Learned potentials relaxed some other structures of this formula and put them higher, and DFT didn't calculate them, so one may still be lower."]}, "run_times": {"this_property": ["r²SCAN relaxation in a fixed cell for the elastic constants, 9 runs (24 atoms, 72 k-points): from 7 s (1 step) to 22 s (5 steps) on 16 vCPUs (AMD EPYC), summing to 2.2 min."]}}